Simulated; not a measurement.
{"formula": "Sc2PdGa2", "space_group": "C2/m", "property": "optical response and colour of a metal", "method": {"name": "r²SCAN", "program": "dft", "known_error": "In our tests on 21 metals, its reflectance near 633 nm missed the measured one by 4 percentage points in the median, but by 19 to 28 in copper, TiN and AuAl₂, and in an earlier test by 38 in VN."}, "notes": ["The spectrum is that of independent particles, without local fields or spin–orbit coupling. The free electrons' damping isn't calculated, but taken as 0.1 eV. The transitions between bands are smeared by 0.1 eV, and their lifetimes, which would smooth peaks and dips, are left out.", "A reflectance is a flat surface's at normal incidence, and the colour is that of its mirror reflection in daylight. They and ε are means over polarisations. The film is free-standing and has that mean ε, and the sunlight is AM1.5G. The sphere is far smaller than the wavelength, and a value for a range is a mean over photon energy.", "The lowest plasmon is taken as the first energy at which ε₁ rises through zero with an ε₂ under 2, or under 5 if that zero is sharp. The strongest peak of energy loss can lie far higher. Over 8 eV ε₁ often grazes zero, so the plasmon can be many eV wide, and another zero could have counted. Its energy hasn't been tested against measurement."], "caution": "The crystal's structure or ground state is in some doubt; see the notes after the results.", "structure": {"cell": {"a": 10.16, "b": 4.152, "c": 9.826, "beta": 116.3}, "sites": [["Sc", "4i", 0.0048, 0, 0.3271], ["Sc", "4i", 0.1806, 0, 0.1109], ["Pd", "4i", 0.2794, 0, 0.6595], ["Ga", "4i", 0.3609, 0, 0.4405], ["Ga", "4i", 0.4676, 0, 0.1116]], "relaxed_in": "r²SCAN", "starting_structure": "a calculated one from the Alexandria database"}, "values": {"unscreened_plasma_energy_of_free_electrons_eV": 3.18, "least_unscreened_plasma_energy_over_polarisations_eV": 2.18, "polarisation_of_plasmon_and_onset": "in the direction in which the crystal conducts best", "lowest_plasmon_eV": 13.87, "interband_onset_eV": null, "reflectance_percent": {"450 nm": 42, "550 nm": 50, "633 nm": 53, "650 nm": 54}, "permittivity_at_633_nm": {"ε1": -3.4, "ε2": 14}, "interband_ε2": {"0.5 eV": 67, "0.75 eV": 54, "1 eV": 40, "1.25 eV": 30, "1.5 eV": 21, "2 eV": 13, "3 eV": 10, "5 eV": 10}, "plasmonic_quality_−ε1/ε2_at_633_nm": 0.25, "colour_CIELAB": {"L*": 76, "a*": 1, "b*": 8, "C*": 8}, "sunlight_absorbed_by_an_opaque_piece_percent": 42, "daylight_through_a_10_nm_film_percent": 35, "width_of_hyperbolic_range_eV": 0.0, "absorption_of_a_small_sphere_in_water_um2_per_um3": {"400 to 700 nm": 22, "700 to 1350 nm": 5.8}, "mean_interband_ε2_from_800_to_2500_nm": 41}, "ground_state": {"method": "r²SCAN", "program": "dft", "energy_above_hull_meV_per_atom": 21, "magnetic_order": "none"}, "notes_on_the_results": {"notes": ["The free electrons' plasma energy is 3.18 eV (4.0 along b, 3.1 at 13° from a and 2.2 at 39° from c). The plasmon is given for light polarised in the direction in which the crystal conducts best. That polarisation's ε₁ first rises through zero at 2.53 eV, but with an ε₂ of 10 that is too damped to count as a plasmon. The lowest zero that is sharp, or has little loss, is the plasmon at 13.87 eV.", "Up to 8 eV, the mean ε₂ of the transitions between bands has a local peak of 11 at 4.6 eV. For light polarised in the direction in which the crystal conducts best, the ε₂ of the transitions between bands is already over 1 at 0.3 eV, the lowest energy that is looked at, so no onset is given. A clear window, in which it stays under 1 just above the plasmon, is looked for only where the plasmon lies under 5 eV.", "At 633 nm, depending on the polarisation, the reflectance runs from 49 to 58%, a contrast of 9 points.", "The absorption of a small sphere of it in water has no strong, clear peak between 0.5 and 5 eV, but rises to 51 μm² per μm³ by 5 eV. The sphere's plasmon needs ε₁ near −3.5 and a small ε₂.", "From 2.84 eV to 3.51 eV, ε₁ is negative for one polarisation and positive for another, and that is the widest of several such stretches. But to count as hyperbolic it has to be larger in size than ε₂ in both, and no such range is 0.05 eV wide. Within that stretch it comes nearest at 3.24 eV, where ε is −0.86 + 11i nearly perpendicular to the ab plane and 1.1 + 7.3i at 5° from a.", "The remaining notes are on the crystal's structure and ground state.", "Another structure of this formula, one from OQMD in space group P4/mbm, lies 8 meV per atom below the crystal."]}, "run_times": {"this_property": ["r²SCAN single point with independent-particle optics (10 atoms, 384 k-points, 192-point k-mesh for the optics, 153 bands, k·p interpolation between the k-points): 53 s on 16 vCPUs (AMD EPYC)."]}}